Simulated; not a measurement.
{"formula": "La2AgC2", "space_group": "C2/c", "property": "optical response and colour of a metal", "method": {"name": "r²SCAN", "program": "dft", "known_error": "In our tests on 21 metals, its reflectance near 633 nm missed the measured one by 4 percentage points in the median, but by 19 to 28 in copper, TiN and AuAl₂, and in an earlier test by 38 in VN."}, "notes": ["The spectrum is that of independent particles, without local fields or spin–orbit coupling. The free electrons' damping isn't calculated, but taken as 0.1 eV. The transitions between bands are smeared by 0.1 eV, and their lifetimes, which would smooth peaks and dips, are left out.", "A reflectance is a flat surface's at normal incidence, and the colour is that of its mirror reflection in daylight. They and ε are means over polarisations. The film is free-standing and has that mean ε, and the sunlight is AM1.5G. The sphere is far smaller than the wavelength, and a value for a range is a mean over photon energy.", "r²SCAN puts the filled d bands of Ag too high, so any transitions from them begin too low, in a true metal by some tenths of an eV. r²SCAN misplaces the f levels of La, so the transitions from or to them are unreliable.", "The lowest plasmon is taken as the first energy at which ε₁ rises through zero with an ε₂ under 2, or under 5 if that zero is sharp. The strongest peak of energy loss can lie far higher. Over 8 eV ε₁ often grazes zero, so the plasmon can be many eV wide, and another zero could have counted. Its energy hasn't been tested against measurement."], "structure": {"cell": {"a": 15.128, "b": 4.261, "c": 7.088, "beta": 103.71}, "sites": [["La", "8f", 0.1493, 0.1708, 0.1321], ["Ag", "4e", 0, 0.6201, 0.25], ["C", "8f", 0.2263, 0.3692, 0.5245]], "relaxed_in": "r²SCAN", "starting_structure": "a calculated one from the Alexandria database"}, "values": {"unscreened_plasma_energy_of_free_electrons_eV": 2.44, "least_unscreened_plasma_energy_over_polarisations_eV": 1.78, "polarisation_of_plasmon_and_onset": "in the direction in which the crystal conducts best", "lowest_plasmon_eV": 12.32, "interband_onset_eV": null, "reflectance_percent": {"450 nm": 31, "550 nm": 48, "633 nm": 52, "650 nm": 52}, "permittivity_at_633_nm": {"ε1": -1.2, "ε2": 13}, "interband_ε2": {"0.5 eV": 25, "0.75 eV": 25, "1 eV": 24, "1.25 eV": 16, "1.5 eV": 16, "2 eV": 13, "3 eV": 6.0, "5 eV": 6.2}, "plasmonic_quality_−ε1/ε2_at_633_nm": 0.09, "colour_CIELAB": {"L*": 74, "a*": -2, "b*": 18, "C*": 18}, "sunlight_absorbed_by_an_opaque_piece_percent": 52, "daylight_through_a_10_nm_film_percent": 42, "width_of_hyperbolic_range_eV": 0.0, "absorption_of_a_small_sphere_in_water_um2_per_um3": {"400 to 700 nm": 28, "700 to 1350 nm": 6.9}, "mean_interband_ε2_from_800_to_2500_nm": 21}, "ground_state": {"method": "r²SCAN", "program": "dft", "energy_above_hull_meV_per_atom": 6, "magnetic_order": "none"}, "notes_on_the_results": {"notes": ["The free electrons' plasma energy is 2.44 eV (2.9 along b, 2.5 nearly perpendicular to the ab plane and 1.8 at 3° from a). The plasmon is given for light polarised in the direction in which the crystal conducts best. That polarisation's ε₁ first rises through zero at 0.69 eV, but with an ε₂ of 38 that is too damped to count as a plasmon. The lowest zero that is sharp, or has little loss, is the plasmon at 12.32 eV.", "Up to 8 eV, the mean ε₂ of the transitions between bands has a local peak of 6.6 at 5.2 eV. For light polarised in the direction in which the crystal conducts best, the ε₂ of the transitions between bands is already over 1 at 0.3 eV, the lowest energy that is looked at, so no onset is given. A clear window, in which it stays under 1 just above the plasmon, is looked for only where the plasmon lies under 5 eV.", "At 633 nm, by axis, ε is −6.7 + 8.3i along b, 0.88 + 16i at 43° from c and 2.3 + 15i at 30° from a. Depending on the polarisation, the reflectance runs from 42 to 61%, a contrast of 19 points.", "Between 0.5 and 5 eV, a small sphere of it in water absorbs with its most prominent peak at 2.60 eV, where its cross-section for each volume is 39 μm² per μm³ and ε is −1.4 + 4.0i for the polarisation that absorbs most. By 5 eV that cross-section has risen further, to 49. The sphere's plasmon needs ε₁ near −3.5 and a small ε₂.", "From 0.47 eV to 2.92 eV, ε₁ is negative for one polarisation and positive for another, and that is the widest of several such stretches. But to count as hyperbolic it has to be larger in size than ε₂ in both, and no such range is 0.05 eV wide. Within that stretch it comes nearest at 1.65 eV, where ε is −10 + 15i along b and 9.1 + 13i along c."]}, "run_times": {"this_property": ["r²SCAN single point with independent-particle optics (10 atoms, 240 k-points, 120-point k-mesh for the optics, 161 bands, k·p interpolation between the k-points): 2.5 min on 4 vCPUs (AMD EPYC)."]}}